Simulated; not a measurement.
{"formula": "Si2ON2", "space_group": "Cmc2_1", "property": "large polarons", "method": {"name": "r²SCAN, by Fröhlich's model and Feynman's solution of it, from the band masses, the Born charges and the vibrations at Γ", "program": "dft", "known_error": "In our tests on six simple semiconductors and halides, the electrons' coupling lay within 20% of the value that follows from measurements in five (listed by Devreese, arXiv:cond-mat/0004497) and was half of it in CuCl (whose measured phonon we took from memory), and holes, edges of d or f bands and compounds of Pb, Bi or Po weren't tested."}, "notes": ["Masses are in electron masses, at the polar phonons' energy from each band edge, and α is the Fröhlich coupling. The model leaves out short-range forces, which can trap a carrier whatever its α.", "The remaining notes are on the crystal's structure and ground state.", "The gap in r²SCAN is typically 20 to 30% too narrow, by our tests."], "caution": "Some of these results are doubtful; see the notes after them.", "values": {"electron_frohlich_coupling": 1.09, "electron_polaron_binding_meV": 129, "electron_polaron_mass_m_e": 0.57, "hole_frohlich_coupling": 2.77, "hole_polaron_binding_meV": 338, "hole_polaron_mass_m_e": 5.1, "mean_longitudinal_polar_phonon_meV": 117}, "structure": {"cell": {"a": 8.885, "b": 5.502, "c": 4.856}, "sites": [["Si", "8b", 0.1768, 0.1506, 0], ["O", "4a", 0, 0.2108, 0.0513], ["N", "8b", 0.2183, 0.1241, 0.6552]], "relaxed_in": "r²SCAN", "starting_structure": "a measured one from the Crystallography Open Database"}, "ground_state": {"method": "r²SCAN", "program": "dft", "energy_above_hull_meV_per_atom": 0, "magnetic_order": "none"}, "notes_on_the_results": {"notes": ["ε∞ is 3.19 and ε₀ is 5.94, and 1/ε∞ − 1/ε₀, as a mean over directions, is 0.145. The longitudinal polar modes that screen most lie between 58 and 150 meV.", "Electrons, at Γ: the conductivity mass is 0.47, and α uses ⟨√m⟩² = 0.47. Summed over the polar modes, α is 1.09, and with a mean phonon of 117 meV the length √(ħ/2mω) is 8.3 Å. The polaron is bound by 129 meV, and its mass is 0.57.", "Holes, at Γ: the conductivity mass is 2.8, and α uses ⟨√m⟩² = 3.1. Summed over the polar modes, α is 2.77, and with a mean phonon of 117 meV the length √(ħ/2mω) is 3.3 Å. The polaron is bound by 338 meV, and its mass is 5.1. By direction and band, the masses run from about 2.3 to 7.3 or more, so one mass stands for them only roughly. So heavy a carrier, with so short a length, may really be a small polaron, which this model doesn't describe."]}, "run_times": {"this_property": ["r²SCAN DFPT Γ-point phonons, permittivity and Born charges with their ground state (10 atoms, 72 k-points, 288-point k-mesh for the field's response in a reduced basis): 71 s on 16 vCPUs (AMD EPYC).", "r²SCAN single point with band energies (10 atoms, 72 k-points, bands at 56 k-points): 8 s on 4 vCPUs (AMD EPYC).", "Together these used 19 vCPU-minutes."]}}